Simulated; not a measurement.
{"material": "amorphous SiO₂/largely crystalline HfO₂ with an oxide layer of Te", "family": "dipole layers between amorphous silica and largely crystalline hafnia", "design": {"dopant": "Te", "codopant": null, "share": 50}, "added_cations_1e14_per_cm2": {"Te": 7.26}, "method": "Learned potentials made this structure. NEP89 quenched the two films, and PET-MAD relaxed them, and then, with every mass set to 25 u, melted the middle of the stack at 5000 K, held it at 3200 K for 4.5 ps, cooled it to 1400 K in 9 ps and then to 100 K, and relaxed it. r²SCAN at 500 eV (PAW, Γ point, dipole correction) then relaxed it for up to 12 steps, towards 0.12 eV/Å. Atoms tagged 0 stayed where the potentials put them, and those tagged 2 moved as one body. The undoped stacks' and crystalline oxides' values were calculated beforehand in the DFT code, with the same PAW files. A threshold shift is the vacuum step of a blank, which is the same stack with a layer of HfO₂, less this stack's.", "check_against_measurements": "This method missed its check: for six elements, differences between mean shifts were 0.32 V off, where 0.25 was allowed and predicting no change gives 0.44. That supports a large change's direction, and not its size. The other quantities are unchecked. No measured shift was compared for Te.", "limits": "There is no silicon channel, gate metal or fixed charge, and the layer was put at the interface by hand. The potentials have no explicit long-range electrostatics. PET-MAD's energies favour large dipoles more than r²SCAN's do, so it probably exaggerates differences between layers. The slab's free faces can set its gap. The melt's height is fixed by an assumed volume for each oxide, which the added thickness mostly repeats.", "note": "This is one small glass. Its step scatters from glass to glass by 0.6 to 1.2 V, depending on the layer, so only the mean of many is a prediction. A state's shares are as the DFT code divides it among the atoms, and another division would give other shares.", "zero_of_the_shifts": "The blank only adds HfO₂ to HfO₂, which should shift nothing, yet its vacuum step lies 0.26 ± 0.05 V from that of the stack with no layer, for an unknown cause. So the zero of these shifts is unsure by about that much, and those from the blank were mostly more negative than the measured ones.", "threshold_shift_of_all_cells_V": {"mean": -0.907, "standard_error": 0.072, "cells": 128, "mean_from_the_stack_with_no_layer": -0.642}, "r2SCAN": {"vacuum_step_hafnia_less_silica_eV": 0.566, "slab_gap_eV": 1.805, "highest_filled_state_shares": {"O": 0.85, "Si": 0.05, "Hf": 0.01, "Te": 0.09}, "lowest_empty_state_shares": {"O": 0.44, "Si": 0.03, "Hf": 0.0, "Te": 0.53}, "threshold_shift_V": -1.983, "largest_force_left_eV_per_angstrom": 0.079, "dopants": {"Te": {"effective_coordination_number": 3.37, "oxygen_bond_angstrom": 1.937, "share_of_its_oxygens_on_Si": 0.5, "share_of_its_oxygens_on_Hf": 0.38}}, "Si_O_Si_bridges": 38, "oxygens_on_one_Si": 21, "O_O_bonds": 0}, "structure_from_the_learned_potentials": {"cell_angstrom": [10.5, 10.5, 30.0], "elements": "O O O O O O Si O O O O O Si Si O O Si O O Si O O Si Si O O O Si O Si Si O O O O O Si O O O Si O O Si Si Si O Si Si Si Si Si O O Si Si O O O O O Si O O Si O O O O O O O Hf O Hf Hf O Hf Hf Hf O Hf O O O O O O O Hf Hf O Hf Hf O O O O Hf O O O Hf O O O O Hf O O O O O Hf O O O Hf Hf Hf O Hf O O O Hf Hf O O O O O O O O O O Hf Hf O O O Hf O O O O O Te O O Te O Te O O O Te Te O O O Te Te Te O O O", "tags": "110111010000111101000011111101010110011010100010111110011111100110000001211121212222122121212111212211212112111221112111122221221122122221211122111111111111111111111111", "positions_angstrom": [[7.091, 0.404, 10.825], [0.194, 9.48, 14.078], [5.738, 10.232, 6.258], [5.798, 7.375, 11.123], [1.598, 5.111, 11.373], [4.028, 0.761, 10.876], [6.43, 6.566, 7.487], [9.488, 0.333, 11.788], [1.25, 0.537, 7.371], [0.655, 1.933, 5.251], [3.642, 8.702, 6.696], [6.142, 5.999, 9.008], [4.893, 1.68, 14.883], [4.964, 6.546, 9.972], [10.05, 1.366, 9.06], [10.449, 2.323, 19.357], [0.728, 7.141, 7.887], [2.214, 1.792, 9.434], [9.621, 7.134, 5.341], [8.644, 1.46, 8.226], [10.139, 5.967, 7.645], [3.02, 0.403, 5.578], [3.176, 4.791, 11.675], [8.22, 9.908, 11.419], [7.632, 8.935, 12.643], [5.735, 2.686, 10.939], [0.525, 8.403, 11.728], [9.373, 1.773, 12.648], [0.461, 9.756, 5.146], [6.967, 5.134, 16.884], [0.999, 1.764, 8.408], [4.144, 5.26, 10.478], [2.16, 6.698, 7.235], [1.071, 7.353, 9.463], [8.18, 2.613, 11.811], [4.944, 6.432, 6.772], [1.363, 0.512, 5.755], [7.714, 2.403, 9.185], [6.639, 9.541, 18.984], [7.773, 0.113, 8.0], [3.181, 0.451, 9.541], [8.379, 9.39, 5.829], [8.296, 1.202, 13.867], [7.14, 9.61, 6.886], [4.124, 10.233, 6.636], [3.674, 7.267, 7.407], [3.35, 3.204, 11.889], [10.28, 2.947, 6.236], [1.719, 8.305, 10.621], [0.401, 8.103, 13.335], [3.206, 7.266, 13.083], [7.19, 2.046, 10.69], [0.128, 1.817, 13.827], [0.056, 8.493, 7.292], [9.87, 8.713, 5.839], [4.49, 2.05, 11.755], [1.758, 7.335, 13.803], [2.991, 7.758, 11.514], [5.525, 4.554, 17.075], [0.063, 2.936, 11.829], [1.416, 4.081, 20.621], [9.252, 5.818, 6.289], [8.962, 2.128, 6.774], [6.332, 2.127, 15.387], [10.426, 3.787, 19.99], [9.746, 4.379, 5.645], [3.961, 7.389, 9.002], [6.796, 8.162, 7.55], [7.65, 5.815, 6.694], [4.055, 0.388, 8.129], [0.745, 3.134, 7.551], [2.24, 9.658, 9.86], [5.218, 6.697, 23.324], [6.637, 4.806, 20.039], [5.258, 0.577, 19.531], [8.403, 5.743, 19.316], [5.217, 2.813, 24.797], [7.276, 8.625, 20.764], [3.467, 4.109, 24.427], [1.719, 9.51, 18.364], [1.718, 2.814, 24.8], [6.969, 9.36, 24.425], [10.468, 0.33, 23.039], [6.968, 2.86, 22.843], [8.984, 9.559, 21.134], [5.22, 8.065, 24.795], [5.217, 0.006, 24.849], [3.834, 4.821, 20.371], [3.466, 2.858, 22.843], [1.882, 5.854, 19.397], [3.468, 9.36, 24.425], [1.628, 9.371, 20.757], [6.965, 4.109, 24.427], [10.409, 0.746, 20.614], [1.065, 3.16, 16.014], [1.77, 1.506, 21.22], [3.468, 0.332, 23.036], [6.776, 1.806, 19.124], [8.716, 6.696, 23.325], [10.471, 8.11, 22.839], [3.766, 2.119, 18.964], [8.606, 7.856, 19.112], [10.468, 9.357, 24.426], [8.65, 1.572, 21.252], [3.469, 5.582, 23.038], [8.258, 4.503, 17.659], [5.317, 9.707, 21.089], [1.717, 6.696, 23.323], [9.904, 0.358, 16.215], [0.896, 7.577, 18.81], [8.855, 7.852, 16.1], [8.718, 8.065, 24.796], [8.717, 0.006, 24.854], [7.194, 2.868, 20.684], [3.425, 7.254, 19.26], [5.445, 7.093, 20.885], [10.469, 2.857, 22.845], [2.721, 2.746, 17.22], [10.431, 8.132, 20.559], [3.185, 2.899, 20.733], [1.509, 8.958, 16.443], [5.219, 1.446, 23.325], [3.469, 8.109, 22.841], [1.717, 5.255, 24.85], [5.217, 5.256, 24.852], [7.535, 8.552, 17.408], [1.718, 1.446, 23.327], [8.719, 2.815, 24.8], [3.714, 2.559, 15.508], [5.162, 1.944, 21.163], [8.714, 5.255, 24.853], [6.966, 5.582, 23.038], [1.551, 6.811, 21.22], [6.971, 8.11, 22.84], [1.717, 8.064, 24.794], [6.97, 0.334, 23.037], [1.719, 0.005, 24.853], [3.579, 8.603, 20.767], [10.467, 4.11, 24.429], [7.624, 5.565, 15.376], [3.609, 9.883, 19.113], [8.674, 6.86, 21.21], [8.72, 1.447, 23.328], [10.465, 5.582, 23.039], [4.848, 1.58, 13.243], [6.994, 6.564, 17.845], [9.786, 4.393, 14.222], [10.425, 10.023, 19.073], [8.2, 1.444, 15.764], [9.268, 5.56, 11.076], [7.333, 10.277, 16.154], [7.705, 7.224, 11.672], [8.412, 8.541, 10.415], [0.95, 3.523, 14.185], [4.531, 0.104, 15.348], [9.661, 7.042, 13.65], [8.935, 4.082, 20.615], [5.703, 9.212, 14.752], [9.475, 6.165, 15.447], [2.498, 4.547, 17.998], [5.762, 8.219, 16.312], [3.591, 5.677, 12.976], [0.015, 4.327, 10.537], [5.06, 5.837, 19.306], [1.114, 0.057, 15.486], [10.394, 5.18, 19.059], [4.278, 8.122, 13.9], [1.892, 0.865, 17.39]]}, "structure_after_r2SCAN": {"cell_angstrom": [10.5, 10.5, 30.0], "elements": "O O O O O O Si O O O O O Si Si O O Si O O Si O O Si Si O O O Si O Si Si O O O O O Si O O O Si O O Si Si Si O Si Si Si Si Si O O Si Si O O O O O Si O O Si O O O O O O O Hf O Hf Hf O Hf Hf Hf O Hf O O O O O O O Hf Hf O Hf Hf O O O O Hf O O O Hf O O O O Hf O O O O O Hf O O O Hf Hf Hf O Hf O O O Hf Hf O O O O O O O O O O Hf Hf O O O Hf O O O O O Te O O Te O Te O O O Te Te O O O Te Te Te O O O", "tags": "110111010000111101000011111101010110011010100010111110011111100110000001211121212222122121212111212211212112111221112111122221221122122221211122111111111111111111111111", "positions_angstrom": [[7.05, 0.454, 10.797], [0.228, 9.626, 14.006], [5.738, 10.232, 6.258], [5.803, 7.428, 11.104], [1.557, 5.167, 11.302], [4.005, 0.772, 10.879], [6.43, 6.566, 7.487], [9.434, 0.422, 11.781], [1.25, 0.537, 7.371], [0.655, 1.933, 5.251], [3.642, 8.702, 6.696], [6.142, 5.999, 9.008], [4.756, 1.774, 14.87], [4.979, 6.57, 9.982], [10.049, 1.358, 9.048], [10.368, 2.506, 19.348], [0.728, 7.141, 7.887], [2.22, 1.797, 9.413], [9.621, 7.134, 5.341], [8.644, 1.46, 8.226], [10.139, 5.967, 7.645], [3.02, 0.403, 5.578], [3.121, 4.833, 11.656], [8.174, 9.978, 11.436], [7.56, 9.034, 12.665], [5.669, 2.718, 10.886], [0.478, 8.471, 11.698], [9.288, 1.867, 12.63], [0.461, 9.756, 5.146], [6.882, 5.371, 16.773], [0.999, 1.764, 8.408], [4.149, 5.305, 10.51], [2.16, 6.698, 7.235], [1.058, 7.369, 9.456], [8.105, 2.696, 11.77], [4.944, 6.432, 6.772], [1.363, 0.512, 5.755], [7.697, 2.419, 9.149], [6.564, 9.74, 18.961], [7.773, 0.113, 8.0], [3.176, 0.452, 9.541], [8.379, 9.39, 5.829], [8.168, 1.284, 13.807], [7.14, 9.61, 6.886], [4.124, 10.233, 6.636], [3.674, 7.267, 7.407], [3.274, 3.24, 11.813], [10.28, 2.947, 6.236], [1.684, 8.332, 10.621], [0.343, 8.214, 13.317], [3.109, 7.284, 13.103], [7.134, 2.092, 10.654], [-0.029, 1.99, 13.847], [0.056, 8.493, 7.292], [9.87, 8.713, 5.839], [4.426, 2.1, 11.726], [1.644, 7.354, 13.784], [2.94, 7.788, 11.528], [5.487, 4.701, 16.894], [-0.017, 3.017, 11.779], [1.321, 4.26, 20.617], [9.252, 5.818, 6.289], [8.962, 2.128, 6.774], [6.208, 2.199, 15.342], [10.331, 3.966, 19.99], [9.746, 4.379, 5.645], [3.961, 7.389, 9.002], [6.796, 8.162, 7.55], [7.65, 5.815, 6.694], [4.055, 0.388, 8.129], [0.745, 3.134, 7.551], [2.224, 9.667, 9.836], [5.125, 6.876, 23.304], [6.557, 4.991, 19.969], [5.167, 0.762, 19.515], [8.316, 5.927, 19.26], [5.124, 2.992, 24.778], [7.205, 8.814, 20.758], [3.375, 4.288, 24.408], [1.64, 9.653, 18.368], [1.625, 2.993, 24.78], [6.876, 9.539, 24.405], [10.375, 0.509, 23.019], [6.875, 3.038, 22.823], [8.896, 9.742, 21.13], [5.127, 8.244, 24.775], [5.125, 0.185, 24.83], [3.752, 5.002, 20.372], [3.373, 3.038, 22.823], [1.773, 6.028, 19.383], [3.375, 9.539, 24.405], [1.568, 9.537, 20.717], [6.873, 4.288, 24.407], [10.312, 0.925, 20.6], [0.921, 3.298, 16.035], [1.681, 1.684, 21.197], [3.375, 0.51, 23.016], [6.675, 2.004, 19.102], [8.623, 6.875, 23.305], [10.378, 8.289, 22.819], [3.655, 2.277, 18.95], [8.485, 8.038, 19.095], [10.375, 9.536, 24.406], [8.55, 1.761, 21.223], [3.376, 5.761, 23.018], [8.244, 4.794, 17.495], [5.237, 9.886, 21.073], [1.624, 6.874, 23.303], [9.758, 0.428, 16.156], [0.78, 7.738, 18.788], [8.83, 8.046, 16.148], [8.625, 8.244, 24.776], [8.624, 0.185, 24.834], [7.098, 3.048, 20.673], [3.322, 7.417, 19.25], [5.343, 7.26, 20.838], [10.376, 3.036, 22.825], [2.606, 2.888, 17.233], [10.343, 8.306, 20.556], [3.083, 3.072, 20.728], [1.423, 9.105, 16.424], [5.126, 1.625, 23.305], [3.376, 8.288, 22.821], [1.625, 5.434, 24.83], [5.124, 5.434, 24.832], [7.425, 8.729, 17.405], [1.625, 1.625, 23.307], [8.626, 2.994, 24.78], [3.585, 2.652, 15.509], [5.066, 2.12, 21.141], [8.621, 5.434, 24.834], [6.874, 5.761, 23.018], [1.443, 6.975, 21.197], [6.878, 8.289, 22.82], [1.624, 8.243, 24.774], [6.877, 0.513, 23.017], [1.626, 0.184, 24.833], [3.511, 8.781, 20.754], [10.374, 4.288, 24.409], [7.522, 5.869, 15.268], [3.541, 10.039, 19.083], [8.592, 7.047, 21.179], [8.627, 1.626, 23.308], [10.373, 5.761, 23.02], [4.745, 1.675, 13.229], [6.889, 6.753, 17.795], [9.708, 4.561, 14.203], [10.346, 10.182, 19.076], [8.072, 1.551, 15.692], [9.246, 5.672, 11.052], [7.208, 10.404, 16.097], [7.687, 7.312, 11.75], [8.399, 8.592, 10.473], [0.834, 3.664, 14.223], [4.378, 0.193, 15.309], [9.542, 7.243, 13.643], [8.828, 4.266, 20.576], [5.552, 9.307, 14.73], [9.372, 6.367, 15.461], [2.397, 4.678, 18.012], [5.643, 8.357, 16.293], [3.493, 5.698, 12.984], [-0.046, 4.414, 10.52], [4.948, 6.014, 19.299], [0.998, 0.195, 15.504], [10.298, 5.351, 19.05], [4.162, 8.155, 13.93], [1.759, 1.008, 17.391]]}, "run_times": ["melt and quench of 2 cells with the learned potential PET-MAD, 64 runs (168 atoms): 2,813 to 6,024 s each on 4 vCPUs (AMD EPYC, Intel Xeon).", "r²SCAN relaxation, 128 runs (168 atoms): 122 to 810 s each on 16 vCPUs (AMD EPYC, Intel Xeon).", "HSE06 single point, 4 runs (168 atoms): 427 to 714 s each on 16 vCPUs (AMD EPYC, Intel Xeon)."]}